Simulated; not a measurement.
{"formula": "Sr2Ca6Ir", "space_group": "Fm-3m", "property": "electron–phonon coupling and superconductivity", "method": {"name": "Harmonic phonons and their coupling to the electrons by linear response in PBEsol, with spin–orbit coupling, and then the isotropic Eliashberg equations, with an assumed μ* of 0.13, the conventional value (arXiv:cond-mat/9604124), which we take at the phonons' root mean square energy", "program": "dft", "known_error": "In our tests on 11 heavy superconductors it gave 0.4 to 3.4 times the measured transition temperatures, and typically 0.8 times."}, "notes": ["The mesh of phonons stands for a supercell 16 Å wide. The electrons' smearing of 0.4 eV, with which the phonons were calculated, can hide a weak charge-density wave. For the sums over the Fermi surface, the phonons and their coupling were interpolated onto a much denser mesh.", "A transition temperature of zero means that none was found down to 0.1 K.", "It's in PBEsol since we don't run r²SCAN's linear response with spin–orbit coupling."], "caution": "Some of these results are doubtful; see the notes after them.", "structure": {"cell": {"a": 11.437}, "sites": [["Sr", "8c", 0.25, 0.25, 0.25], ["Ca", "24e", 0.2421, 0, 0], ["Ir", "4a", 0, 0, 0]], "relaxed_in": "r²SCAN", "starting_structure": "a calculated one from the Alexandria database"}, "values": {"electron_phonon_coupling_lambda": 0.16, "lambda_by_the_element_that_moves": {"Sr": 0.04, "Ca": 0.09, "Ir": 0.03}, "three_lowest_branches_share_of_lambda_percent": 23, "most_strongly_coupled_share_of_the_zone_that_gives_half_of_lambda_percent": 44, "superconducting_temperature_K": 0.0, "superconducting_temperature_at_other_mu_star_K": {"0.10": 0, "0.16": 0}, "superconducting_temperature_anisotropic_K": 0.0, "sommerfeld_coefficient_with_phonon_enhancement_mJ_per_K2_per_mol_of_formula_units": 22, "states_of_both_spins_at_fermi_level_per_eV_per_atom": 0.9, "plasma_energy_eV": 2.3, "root_mean_square_fermi_speed_1e6_m_per_s": 0.3, "coupling_weighted_logarithmic_mean_phonon_energy_meV": 9.6, "coupling_weighted_root_mean_square_phonon_energy_meV": 13, "lambda_times_mean_square_phonon_energy_meV2": 28, "phonon_energy_below_which_half_of_lambda_lies_meV": 8.5, "highest_phonon_energy_meV": 27}, "ground_state": {"method": "r²SCAN", "program": "dft", "energy_above_hull_meV_per_atom": 17, "magnetic_order": "none", "kind_of_order_is_decided_in_this_method": false}, "notes_on_the_results": {"notes": ["The values aren't for the structure given, but for the one to which it relaxes again in PBEsol without spin–orbit coupling, where its volume is 5.3% smaller.", "With an eighth of the points on the mesh for the Fermi surface, λ comes out within 1%. The density of states on the mesh for the Fermi surface is 5% above the converged one, so λ is probably about as much too high. The figure that is given for the states at the Fermi level is the converged one, and not the mesh's. The phonons' own mesh wasn't refined.", "The remaining notes are on the crystal's structure and ground state.", "The magnetic order is undecided, since the runs disagree on how the lowest states rank."]}, "run_times": {"this_property": ["PBEsol single point (9 atoms, 3×3×3 k-mesh): 6 s on 4 vCPUs (Intel Xeon).", "PBEsol relaxation, 2 runs (9 atoms): 16 s (5×5×5 k-mesh, 5 steps) and 16 s (7×7×7 k-mesh, 3 steps) on 4 vCPUs (Intel Xeon).", "PBEsol+SOC DFPT electron–phonon coupling with its ground state, Boltzmann resistivity and Eliashberg equations (9 atoms, 4×4×4 k-mesh, 2×2×2 q-mesh, 12×12×12 fine k- and q-mesh): 13 min on 60 vCPUs (Intel Xeon).", "Together these used 13 vCPU-hours."]}}